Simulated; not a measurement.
{"formula": "TlCaCo2Cl8", "space_group": "P-1", "property": "relaxed structure and formation energy", "method": {"name": "r²SCAN+U+rVV10 (U = 2.3 eV on Co)", "program": "our DFT code", "known_error": "On oxides and halides with a U in our tests, it missed measured formation enthalpies by 0.03 eV per atom and volumes by 2% on average. Its competing phases and elements may have used any of our builds. Put on one zero, their energies agreed within 0.13 meV per atom in nine of ten, but about one magnetic run in fifty ended in another state."}, "notes": ["A learned potential took the relaxation's first steps, and DFT finished it. No distortion of lower symmetry was looked for, except any that an order of spins or orbitals brings, so the crystal may be unstable against one.", "The values with spin–orbit coupling rest on a further run, with no atom moved and the spins started along c. All the others leave it out. In our tests on six compounds, our DFT code and VASP differed by 0.01 eV per atom on average in the coupling's effect on the formation energy.", "The hull is built from a list of measured and predicted phases of these elements, in the same method. Most of those were relaxed by a learned potential and then loosely by DFT, which in a few left the potential's cell as it was.", "The energies of the metals with a U, and of O₂, F₂ and Cl₂, each have a shift that is fitted to measured formation enthalpies.", "A label such as Cl1 counts that element's sites, in the structure's order.", "The formation energy is relative to hcp Tl, fcc Ca, Co's fitted energy and Cl₂'s fitted energy.", "Our list of phases has no other structure of this formula, so none was compared.", "Its gap is called direct or indirect in the zone of the magnetic cell, which is twice as large as the crystal's primitive cell and folds its bands.", "In our tests on five chlorides and bromides, the gap in r²SCAN with a U was up to 1.5 eV too narrow.", "r²SCAN+U+rVV10 can choose the wrong magnetic order, or give one to a crystal that really has none."], "caution": "Some of these results are doubtful; see the notes after them.", "structure": {"cell": {"a": 6.291, "b": 6.373, "c": 9.525, "alpha": 71.59, "beta": 72.47, "gamma": 60.49}, "sites": [["Tl", "1a", 0, 0, 0], ["Ca", "1h", 0.5, 0.5, 0.5], ["Co", "2i", 0.2515, 0.2471, 0.2431], ["Cl", "2i", 0.1031, 0.7901, 0.6809], ["Cl", "2i", 0.2013, 0.5749, 0.3142], ["Cl", "2i", 0.3474, 0.303, 0.9965], ["Cl", "2i", 0.4321, 0.0998, 0.672]], "relaxed_in": "r²SCAN+U+rVV10 (U = 2.3 eV on Co)", "before_relaxation": {"source": "a calculated one from the Alexandria database", "space_group": "R-3", "cell": {"a": 6.474, "c": 28.216}, "sites": [["Tl", "3a", 0, 0, 0], ["Ca", "3b", 0, 0, 0.5], ["Co", "6c", 0, 0, 0.2499], ["Cl", "6c", 0, 0, 0.327], ["Cl", "18f", 0.0009, 0.3452, 0.4414]]}}, "values": {"formation_energy_eV_per_atom": -1.329, "energy_above_hull_meV_per_atom": 129, "band_gap_eV": 0.12, "gap_is_direct": false, "least_direct_gap_eV": 0.13, "density_g_per_cm3": 3.46, "volume_Å3_per_atom": 25.86, "magnetic_order": "antiferromagnetic", "kind_of_order_is_decided_in_this_method": false, "net_moment_μB_per_formula_unit": 0.0, "formation_energy_with_spin_orbit_eV_per_atom": -1.312, "band_gap_with_spin_orbit_eV": 0.12, "dimensions_of_bonding": 3, "is_polar": false, "nearest_neighbours_Å": {"Co–Cl": 2.2, "Ca–Cl": 2.72, "Tl–Cl": 3.42}, "neighbours": {"Tl": "12 Cl at 3.42 to 3.87 Å [TlCl₁₂ cuboctahedron]", "Ca": "6 Cl (2 at 2.72, 2 at 2.73 and 2 at 2.74 Å) [CaCl₆ octahedron]", "Co": "4 Cl (1 at 2.20 and 3 at 2.24 Å) [CoCl₄ tetrahedron, angles 106 to 112°]", "Cl1, Cl2 and Cl4": "1 Co at 2.24 Å, 1 Ca at 2.72 to 2.74 Å and 1 Tl at 3.42 to 3.59 Å", "Cl3": "1 Co at 2.20 Å and 3 Tl (1 at 3.55, 1 at 3.58 and 1 at 3.87 Å)"}, "lowest_mixture_of_other_formulas": [{"formula": "CoCl2", "space_group": "R-3m", "share_of_atoms": 0.5, "formation_energy_eV_per_atom": -1.06, "structure_is_from": "the Materials Project"}, {"formula": "CaCl2", "space_group": "Pbca", "share_of_atoms": 0.25, "formation_energy_eV_per_atom": -2.734, "structure_is_by_analogy": true}, {"formula": "Tl2Cl3", "space_group": "Pnma", "share_of_atoms": 0.139, "formation_energy_eV_per_atom": -1.08, "structure_is_from": "the Materials Project"}, {"formula": "TlCl3", "space_group": "C2/m", "share_of_atoms": 0.111, "formation_energy_eV_per_atom": -0.855, "structure_is_from": "the Materials Project"}], "energy_above_that_mixture_meV_per_atom": 129}, "notes_on_the_results": {"notes": ["The crystal's relaxation began in space group R-3 with 12 atoms in the primitive cell, and didn't keep that symmetry.", "Through its 12 Cl, Tl shares edges with 6 Tl and 6 Co, and corners with 6 Ca. Through its 6 Cl, Ca shares corners with 6 Tl and 6 Co. Through its 4 Cl, Co shares edges with 3 Tl, and corners with 3 Ca.", "The CaCl₂ in the mixture lies 10 meV per atom below a measured form, which is in space group Pnnm (COD 1011280).", "The magnetic order is undecided, since the lowest states are too close to rank with confidence.", "Occupations of the d shells' natural orbitals, out of 1 for each spin, with U = 2.3 eV on Co: Co, majority 1.00 × 5 and minority 0.99, 0.79, 0.17, 0.15, 0.13.", "The electrons with a U may settle in several states, and this is the lowest that a search found in this cell.", "Spin–orbit coupling changes the gap by at most a third, and on average narrows the direct gaps by under a third of the least one, so the bands are taken not to be inverted by it."]}, "run_times": {"relaxation_and_ground_state": ["The learned potential PET-OMat, first guess at the structure, which DFT may not use (12 atoms): 11 s on 4 vCPUs (Intel Xeon).", "Our DFT code, r²SCAN+U+rVV10 single point (12 atoms, 32 k-points, spin-polarised): 61 s on 4 vCPUs (Intel Xeon).", "Our DFT code, r²SCAN+U+rVV10 search for the lowest filling of the orbitals, 2 runs (12 atoms, spin-polarised, light settings): 5.3 min (12 k-points) and 7.4 min (16 k-points) on 4 vCPUs (Intel Xeon).", "Our DFT code, r²SCAN+U+rVV10 search for the lowest filling of the orbitals (24 atoms, 6 k-points, spin-polarised, light settings): 14 s on 16 vCPUs (AMD EPYC).", "Our DFT code, r²SCAN+U+rVV10 single point, 3 runs (12 atoms, 32 k-points, spin-polarised): 59 s to 1.8 min each on 4 vCPUs (Intel Xeon), summing to 4.5 min.", "Our DFT code, r²SCAN+U+rVV10 single point, 31 runs: from 10 s (12 atoms, 108 k-points, spin-polarised, light settings) to 82 s (48 atoms, 36 k-points, spin-polarised, light settings) on 16 vCPUs, summing to 14 min.", "Our DFT code, r²SCAN+U+rVV10 relaxation, 6 runs (spin-polarised): from 50 s (12 atoms, 320 k-points, 2 steps) to 2.8 min (12 atoms, 384 k-points, 2 steps) on 16 vCPUs, summing to 9.4 min.", "Our DFT code, r²SCAN+U+rVV10 single point with band energies, 4 runs (24 atoms, spin-polarised): from 20 s (24 k-points, bands at 12 k-points) to 3.4 min (192 k-points, bands at 62 k-points) on 16 vCPUs (Intel Xeon), summing to 8.3 min.", "Our DFT code, r²SCAN+U+rVV10+SOC single point with band energies, 2 runs (24 atoms, 24 k-points): 72 s (bands at 12 k-points) and 85 s (with a search for the band edges over many further k-points) on 16 vCPUs (Intel Xeon).", "Together these used 10 vCPU-hours."]}}